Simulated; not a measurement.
{"formula": "BaIn2As2O7", "space_group": "R32", "property": "band gap", "method": {"name": "HSE06, without phonons or spin–orbit coupling, but for the values that name the coupling", "program": "dft", "known_error": "In our tests on crystals other than halides to which it gave 4 to 6 eV, HSE06 missed 14 measured band gaps by 0.4 eV on average, nearly always too narrow, and 28 edges of absorption by as much, either way."}, "structure": {"cell": {"a": 5.569, "c": 26.975}, "sites": [["Ba", "3a", 0, 0, 0], ["In", "6c", 0, 0, 0.4275], ["As", "6c", 0, 0, 0.2388], ["O", "3b", 0, 0, 0.5], ["O", "18f", 0.0423, 0.2964, 0.2716]], "relaxed_in": "r²SCAN", "starting_structure": "a calculated one from the Open Quantum Materials Database"}, "values": {"band_gap_eV": 4.35, "gap_type": "direct", "valence_top_at": "Γ", "conduction_bottom_at": "Γ", "least_direct_gap_eV": 4.35, "band_gap_with_spin_orbit_eV": 4.35}, "ground_state": {"method": "r²SCAN", "program": "dft", "energy_above_hull_meV_per_atom": 138, "band_gap_eV": 3.48, "magnetic_order": "none"}, "notes_on_the_results": {"notes": ["Spin–orbit coupling doesn't change the gap in r²SCAN on this structure, and so is taken not to change HSE06's."]}, "run_times": {"this_property": ["HSE06 single point with band energies (12 atoms, 25 k-points, bands at 5 k-points): 21 s on 16 vCPUs (AMD EPYC).", "r²SCAN+SOC single point with band energies (12 atoms, 32 k-points, with a search for the band edges over many further k-points): 31 s on 16 vCPUs (AMD EPYC).", "Together these used 14 vCPU-minutes.", "Of these, the runs added for a study of the band edges with spin–orbit coupling (methods run: r²SCAN+SOC) used 8.3 vCPU-minutes.", "A calculation may also rest on runs that weren't added for it."]}}